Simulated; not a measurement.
{"formula": "NH4B3H8", "space_group": "Cmcm", "property": "effective masses", "method": {"name": "r²SCAN+rVV10 without spin–orbit coupling or phonons, as the bare bands' conductivity masses, averaged over each edge's carriers at 300 K", "program": "The DFT code and BoltzTraP2 26.3.1", "known_error": "We have no test on crystals of molecules, whose masses depend strongly on the functional, and whose real carriers often hop as small polarons."}, "notes": ["A carrier's mass is the harmonic mean over directions.", "The distance to the next band is the least at one k-point, among the states within 0.1 eV of the edge.", "Coordinates of k are in the reciprocal axes of the conventional cell.", "The remaining notes are on the crystal's structure and ground state.", "In a crystal of molecules, the gap in r²SCAN+rVV10 was typically 35 to 45% narrower than by G₀W₀ in our tests."], "caution": "Some of these results are doubtful; see the notes after them.", "values": {"electron_mass_mₑ": 0.91, "electron_masses_by_direction_mₑ": {"along a": 0.64, "along c": 1.0, "along b": 1.4}, "electron_density_of_states_mass_mₑ": 1.5, "effective_density_of_conduction_states_at_300_K_per_cm3": 4.8e+19, "conduction_bottom_at": "near k = (0, 1, 0.44)", "distance_to_the_next_conduction_band_eV": 0.0, "hole_mass_mₑ": 2.3, "hole_masses_by_direction_mₑ": {"along c": 1.5, "along a": 2.1, "along b": 7.3}, "hole_density_of_states_mass_mₑ": 4.4, "effective_density_of_valence_states_at_300_K_per_cm3": 2.3e+20, "valence_top_at": "zone-boundary point k = (0, 1, 0)", "distance_to_the_next_valence_band_eV": 0.0}, "structure": {"cell": {"a": 6.782, "b": 8.241, "c": 8.245}, "sites": [["N", "4c", 0, 0.199, 0.25], ["H", "8f", 0, 0.1282, 0.1479], ["H", "8f", 0, 0.3394, 0.578], ["H", "8g", 0.1234, 0.2709, 0.25], ["H", "8g", 0.1494, 0.5361, 0.25], ["H", "16h", 0.1501, 0.1396, 0.5902], ["B", "4c", 0, 0.6142, 0.25], ["B", "8f", 0, 0.2, 0.6411]], "relaxed_in": "r²SCAN+rVV10", "starting_structure": "a measured one from the Crystallography Open Database"}, "ground_state": {"method": "r²SCAN+rVV10", "program": "dft", "energy_above_hull_meV_per_atom": 58, "magnetic_order": "none"}, "notes_on_the_results": {"notes": ["HSE06 puts the valence top at zone-boundary point k = (0.5, 0.5, 0.5), so the holes' masses may differ from these.", "The remaining notes are on the crystal's structure and ground state.", "Its volume ends 7% smaller than in the measured structure from which it began. The calculation leaves out thermal and zero-point expansion."]}, "run_times": {"this_property": ["r²SCAN+rVV10 single point with band energies, 6 runs (32 atoms, 48 k-points): from 5 s (bands at 59 k-points) to 11 s (bands at 320 k-points) on 16 vCPUs, summing to 47 s.", "r²SCAN+rVV10 single point with band energies (32 atoms, 48 k-points, bands at 1 k-point): 7 s on 4 vCPUs (AMD EPYC).", "BoltzTraP2, band interpolation and Boltzmann transport (32 atoms, 7 bands, 588 irreducible k-points): 17 s on 4 vCPUs (AMD EPYC).", "Together these used 14 vCPU-minutes."]}}